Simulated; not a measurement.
{"formula": "Ba6Bi2AsN", "space_group": "P2_1/c", "property": "Bader charges", "method": {"name": "r²SCAN+rVV10, with Bader's analysis of the density", "program": "our DFT code", "known_error": "In our tests on over 100 crystals, our DFT code's and VASP's mean charges of an element differed by 0.01 e in the median, and by about 0.3 e at most, in perchlorates, where our DFT code's match a calculation with all the electrons."}, "notes": ["A Bader charge is not an oxidation state: in a salt it's usually smaller, and in an alloy it also counts how the atoms share the space.", "Our own script averages the atoms' charges, and gives any maximum of the density on a bond between two like atoms of a non-metal or metalloid to those atoms.", "The values leave out spin–orbit coupling."], "caution": "The crystal's structure or ground state is in some doubt; see the notes after the results.", "values": {"mean_charges_e": {"Ba": 1.25, "Bi": -1.85, "As": -1.88, "N": -1.91}, "mean_basin_volumes_Å3": {"Ba": 32.0, "Bi": 66.2, "As": 43.5, "N": 21.7}}, "structure": {"cell": {"a": 8.05, "b": 8.342, "c": 14.088, "beta": 124.58}, "sites": [["Ba", "4e", 0.188, 0.024, 0.2671], ["Ba", "4e", 0.2586, 0.6859, 0.0412], ["Ba", "4e", 0.3601, 0.2175, 0.0433], ["Bi", "4e", 0.2657, 0.0538, 0.7505], ["As", "2a", 0, 0, 0], ["N", "2d", 0.5, 0, 0.5]], "relaxed_in": "r²SCAN+rVV10", "starting_structure": "a calculated one from the Alexandria database"}, "ground_state": {"method": "r²SCAN+rVV10", "program": "our DFT code", "energy_above_hull_meV_per_atom": 80, "magnetic_order": "none"}, "notes_on_the_results": {"notes": ["The remaining notes are on the crystal's structure and ground state.", "Spin–orbit coupling narrows the gap in r²SCAN+rVV10 little, if at all. In our tests on such compounds of Pb, Bi or Po, that gap was typically 20 to 30% narrower than HSE06's, which may itself be too wide."]}, "run_times": {"this_property": ["Our DFT code, r²SCAN+rVV10 single point with Bader charges (20 atoms, 60 k-points): 50 s on 16 vCPUs (AMD EPYC)."]}}